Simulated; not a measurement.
{"formula": "Pt5AgSi", "space_group": "P4/mmm", "property": "phonon-limited electrical resistivity", "method": {"name": "Harmonic phonons and their coupling to the electrons by linear response in PBEsol, with spin–orbit coupling, and then the Boltzmann equation, whose result our own script scales to the converged plasma energy", "program": "dft", "known_error": "In our tests on 16 heavy metals it gave 0.6 to 1.3 times the measured resistivities, and typically 0.85 times."}, "notes": ["The mesh of phonons stands for a supercell 12 Å wide. The electrons' smearing of 0.4 eV, with which the phonons were calculated, can hide a weak charge-density wave. For the sums over the Fermi surface, the phonons and their coupling were interpolated onto a much denser mesh.", "The resistivity that is given without an axis is the inverse of the conductivity's mean over directions, the mean free path is a mean too, and the plasma energy a root mean square.", "In our tests on 19 superconductors, which were without spin–orbit coupling, λ in PBEsol missed the value inferred from experiment by a factor of 1.4 on average.", "It's in PBEsol since we don't run r²SCAN's linear response with spin–orbit coupling."], "caution": "Some of these results are doubtful; see the notes after them.", "structure": {"cell": {"a": 3.925, "c": 7.103}, "sites": [["Pt", "1a", 0, 0, 0], ["Pt", "4i", 0, 0.5, 0.2958], ["Ag", "1c", 0.5, 0.5, 0], ["Si", "1b", 0, 0, 0.5]], "relaxed_in": "r²SCAN", "starting_structure": "a calculated one from the Materials Project"}, "values": {"resistivity_300K_microohm_cm": 17, "resistivity_by_axis_300K_microohm_cm": {"a": 14, "c": 24}, "resistivity_rise_300K_percent_per_K": 0.35, "resistivity_77K_microohm_cm": 3.3, "resistivity_of_8nm_wire_along_best_of_three_axes_300K_microohm_cm": 28, "current_weighted_mean_free_path_300K_nm": 8.0, "drude_lifetime_300K_fs": 13, "electronic_thermal_conductivity_by_wiedemann_franz_300K_W_per_m_K": 44, "plasma_energy_eV": 4.7, "plasma_energy_by_axis_eV": {"a": 5.0, "c": 3.8}, "root_mean_square_fermi_speed_1e6_m_per_s": 0.46, "states_of_both_spins_at_fermi_level_per_eV_per_atom": 0.6, "electron_phonon_coupling_lambda": 0.28, "transport_electron_phonon_coupling": 0.28, "phonon_energy_below_which_half_of_the_transport_coupling_lies_meV": 11, "phonon_energy_below_which_half_of_the_resistivity_at_77K_lies_meV": 10}, "ground_state": {"method": "r²SCAN", "program": "dft", "energy_above_hull_meV_per_atom": 52, "magnetic_order": "none"}, "notes_on_the_results": {"notes": ["The values aren't for the structure given, but for the one to which it relaxes again in PBEsol without spin–orbit coupling, where its volume is 1.7% smaller.", "The density of states is averaged over much less than 0.1 eV, and a mean over that range differs from it.", "In μΩ cm, the resistivity is 1207 times the transport coupling, λ_tr, over the square of the plasma energy in eV, times 0.97 for how fully 300 K excites the phonons, and times 1.10 for the rest: the current favours the states that scatter least, and the bands change within kT of the Fermi level. The rise with temperature and the value at 77 K are by Ziman's formula, which at 77 K lay 10 to 80% above the full Boltzmann equation in our tests.", "The wire is a square one along a, the best of three directions at right angles, whose walls scatter every electron diffusely. Wires in other directions may differ: in our two tests on cubic metals, they gave up to 7% more in NiAl, and about twice as much in ReO₃.", "The mean free path isn't scaled to the converged plasma energy, and its convergence with the mesh for the Fermi surface wasn't checked. With an eighth of the points on the mesh for the Fermi surface, the resistivity comes out within 1%, and the wire's differs by 1%. The density of states on the mesh for the Fermi surface is 5% below the converged one, so λ is probably about as much too low. The figure that is given for the states at the Fermi level is the converged one, and not the mesh's. The phonons' own mesh wasn't refined. At q = (0.5, 0, 0), q = (0.5, 0, 0.5), q = (0.5, 0.5, 0) and q = (0.5, 0.5, 0.5) in the reciprocal axes of the cell that is given, where a distortion would double the primitive cell, the phonons are merely interpolated, so an instability there could be missed."]}, "run_times": {"this_property": ["PBEsol single point, 2 runs (7 atoms): 6 s (96 k-points) and 12 s (810 k-points) on 4 vCPUs (AMD EPYC).", "PBEsol relaxation (7 atoms, 384 k-points, 5 steps): 14 s on 4 vCPUs (AMD EPYC).", "PBEsol+SOC DFPT electron–phonon coupling with its ground state, Boltzmann resistivity and Eliashberg equations (7 atoms, 486 k-points, 18-point q-mesh, 9,216-point fine k- and q-mesh): 24 min on 60 vCPUs (Intel Xeon).", "Together these used 24 vCPU-hours."]}}